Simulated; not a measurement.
{"material": "Re in Cu", "family": "solutes and stacking faults in copper", "design": {"metal": "Cu", "solute": "Re"}, "subject": "A solute's effect on the intrinsic stacking fault of an fcc metal", "method": "The DFT code: r²SCAN with PAW at 420 eV and Gaussian smearing of 0.2 eV, extrapolated to none. Periodic stacks of six close-packed layers of four atoms, with and without an intrinsic fault, have their atoms relaxed in a fixed cell, on a mesh of 15×15×5 k-points, or 17×17×6 in Cu. A solute's volume comes from the stress in a cube of 108 atoms, which the learned potential PET-OMat relaxes first. It has 6×6×6 k-points, or 3×3×3 where a solute off centre leaves too little symmetry, which moved three solutes' volumes by 0.3 to 0.8 Å³. Solutes from Ti to Co, Nb to Ru and Ta to Os are given a starting spin. If PET-OMat finds that a rattle lowers any stack with the solute, all four start from its rattled minima. Those stacks, and the ones with spin in Ag or Au, have 11×11×4 k-points, or 13×13×5 in Cu. Those with Fe or Co have 9×9×3, which moved their unrelaxed slopes by under 0.2 mJ/m². They are also relaxed from four random fillings of that atom's d shell, and the lowest state counts.", "check_against_measurements": {"summary": "Six pure metals' faults were compared with the medians of electron microscopy's values (among them Cockayne 1971, Stobbs 1971, Jenkins 1972, Carter 1977, Mills 1989 and Balk 2001), and the ratio between two of them was about 30% off. Five solutes' slopes were 1.6 mJ/m² off for each at.%, against 2.7 for predicting no change: Sn in Ag (Ruff 1967), and in Cu, where ours were all steeper, Al (Carter 1977 and others), Mn (Phil. Mag. A 56, 161, 1987), Zn (Howie 1961) and Ge (J. Phys. Soc. Japan 18 Suppl. II, 118, 1963), the last two being single alloys of 8 to 10 at.% that we set against other studies' pure Cu. A sixth, Mg in Al (Kritzinger 1967), whose measured change is within its own error, was missed by 36. Those slopes took the pure metal as the zero. After tests in thicker stacks the third layer replaced it, and the same five are then 0.95 mJ/m² off, which is no fresh test. Differences between solutes were tested only within Cu, while nothing checks a solute in Au or the added volume.", "properties": {"slope of the stacking-fault energy": {"bar": "missed, with an error of 1.6 mJ/m² on five solutes in Cu and Ag, which is just at the bar and beats the 2.7 of predicting no change, though counting an imprecise measurement in Al would make both about 15, and the slope's zero has since been changed", "least_change_taken_as_resolved": "2.4 mJ/m² per at.%"}}}, "limits": "All is at 0 K. The solute takes the place of a metal atom and lies at random, so it doesn't gather at the fault, and whether it would dissolve or precipitate isn't tested. Each solute has six images of itself two bond lengths away in its layer, with their spins parallel. The third layer is the slope's zero, which leaves out whatever the solute does from afar, as by swelling the lattice. For six solutes in Cu, five of them picked since their third layer lay far from the pure metal's value, stacks of twelve layers gave slopes within 1.0 mJ/m² of these with their own farthest layer as the zero, and within 2.6 with the pure metal as the zero. All four slopes that were checked in Cu were 0.4 to 1.2 mJ/m² too negative, so the sign of a slope smaller than that is unsure. Lower states are sought only in the stacks with Fe or Co, from four other starts, which may miss one. Any other cell with spin starts from one state.", "values": [{"property": "volume that one dissolved atom adds", "value": 4.499, "unit": "Å³"}, {"property": "stacking-fault energy of the pure metal", "value": 51.074, "unit": "mJ/m²"}, {"property": "slope of the stacking-fault energy", "value": -1.217, "unit": "mJ/m² per at.%"}], "report": "Cu is fcc here, with a = 3.577 Å and a bulk modulus of 163 GPa.\nIn the grain, Re (in place of one Cu, 12 neighbours at 2.56 Å and the next at 3.58) changes the volume by +4.50 Å³, or +39% of one Cu atom's. The learned potential PET-OMat relaxed that cell, and r²SCAN's forces on it were too small to ask for a further step.\nAt 0 K, the intrinsic stacking fault of pure Cu costs 51.1 mJ/m². With Re as a quarter of the first, second or third layer from the fault, it costs 27.7, 65.3 or 54.1. In so thin a stack the solute's images can shift all three alike, so the third is taken as the zero. A random solution has the first two's differences from it on both sides of the fault, so each at.% changes the fault's energy by -1.22 mJ/m².\nRe started with a spin, and keeps 0.0 µB with no fault, and 0.0, 0.0 and 0.0 µB with one.", "cells": [{"cell": "clean grain", "dft_version": "0.2.0", "k_mesh": [6, 6, 6], "energy_eV": -716173.368090774, "stress_GPa": [[-0.0239, 0.0, -0.0], [0.0, -0.0239, -0.0], [-0.0, -0.0, -0.0239]], "total_site_moment_bohr_magnetons": 0.0, "start_made_by": "the ideal lattice", "start_angstrom": {"symbols": ["Cu", "Cu", "Cu", "Cu", "Cu", "Cu", "Cu", "Cu", "Cu", "Cu", "Cu", "Cu", "Cu", "Cu", "Cu", "Cu", "Cu", "Cu", "Cu", "Cu", "Cu", "Cu", "Cu", "Cu", "Cu", "Cu", "Cu", "Cu", "Cu", "Cu", "Cu", "Cu", "Cu", "Cu", "Cu", "Cu", "Cu", "Cu", "Cu", "Cu", "Cu", "Cu", "Cu", "Cu", "Cu", "Cu", "Cu", "Cu", "Cu", "Cu", "Cu", "Cu", "Cu", "Cu", "Cu", "Cu", "Cu", "Cu", "Cu", "Cu", "Cu", "Cu", "Cu", "Cu", "Cu", "Cu", "Cu", "Cu", "Cu", "Cu", "Cu", "Cu", "Cu", "Cu", "Cu", "Cu", "Cu", "Cu", "Cu", "Cu", "Cu", "Cu", "Cu", "Cu", "Cu", "Cu", "Cu", "Cu", "Cu", "Cu", "Cu", "Cu", "Cu", "Cu", "Cu", "Cu", "Cu", "Cu", "Cu", "Cu", "Cu", "Cu", "Cu", "Cu", "Cu", "Cu", "Cu", "Cu"], "cell": [[10.7304, 0.0, 0.0], [0.0, 10.7304, 0.0], [0.0, 0.0, 10.7304]], "positions": [[0.0, 0.0, 0.0], [0.0, 1.7884, 1.7884], [1.7884, 0.0, 1.7884], [1.7884, 1.7884, 0.0], [0.0, 0.0, 3.5768], [0.0, 1.7884, 5.3652], [1.7884, 0.0, 5.3652], [1.7884, 1.7884, 3.5768], [0.0, 0.0, 7.1536], [0.0, 1.7884, 8.942], [1.7884, 0.0, 8.942], [1.7884, 1.7884, 7.1536], [0.0, 3.5768, 0.0], [0.0, 5.3652, 1.7884], [1.7884, 3.5768, 1.7884], [1.7884, 5.3652, 0.0], [0.0, 3.5768, 3.5768], [0.0, 5.3652, 5.3652], [1.7884, 3.5768, 5.3652], [1.7884, 5.3652, 3.5768], [0.0, 3.5768, 7.1536], [0.0, 5.3652, 8.942], [1.7884, 3.5768, 8.942], [1.7884, 5.3652, 7.1536], [0.0, 7.1536, 0.0], [0.0, 8.942, 1.7884], [1.7884, 7.1536, 1.7884], [1.7884, 8.942, 0.0], [0.0, 7.1536, 3.5768], [0.0, 8.942, 5.3652], [1.7884, 7.1536, 5.3652], [1.7884, 8.942, 3.5768], [0.0, 7.1536, 7.1536], [0.0, 8.942, 8.942], [1.7884, 7.1536, 8.942], [1.7884, 8.942, 7.1536], [3.5768, 0.0, 0.0], [3.5768, 1.7884, 1.7884], [5.3652, 0.0, 1.7884], [5.3652, 1.7884, 0.0], [3.5768, 0.0, 3.5768], [3.5768, 1.7884, 5.3652], [5.3652, 0.0, 5.3652], [5.3652, 1.7884, 3.5768], [3.5768, 0.0, 7.1536], [3.5768, 1.7884, 8.942], [5.3652, 0.0, 8.942], [5.3652, 1.7884, 7.1536], [3.5768, 3.5768, 0.0], [3.5768, 5.3652, 1.7884], [5.3652, 3.5768, 1.7884], [5.3652, 5.3652, 0.0], [3.5768, 3.5768, 3.5768], [3.5768, 5.3652, 5.3652], [5.3652, 3.5768, 5.3652], [5.3652, 5.3652, 3.5768], [3.5768, 3.5768, 7.1536], [3.5768, 5.3652, 8.942], [5.3652, 3.5768, 8.942], [5.3652, 5.3652, 7.1536], [3.5768, 7.1536, 0.0], [3.5768, 8.942, 1.7884], [5.3652, 7.1536, 1.7884], [5.3652, 8.942, 0.0], [3.5768, 7.1536, 3.5768], [3.5768, 8.942, 5.3652], [5.3652, 7.1536, 5.3652], [5.3652, 8.942, 3.5768], [3.5768, 7.1536, 7.1536], [3.5768, 8.942, 8.942], [5.3652, 7.1536, 8.942], [5.3652, 8.942, 7.1536], [7.1536, 0.0, 0.0], [7.1536, 1.7884, 1.7884], [8.942, 0.0, 1.7884], [8.942, 1.7884, 0.0], [7.1536, 0.0, 3.5768], [7.1536, 1.7884, 5.3652], [8.942, 0.0, 5.3652], [8.942, 1.7884, 3.5768], [7.1536, 0.0, 7.1536], [7.1536, 1.7884, 8.942], [8.942, 0.0, 8.942], [8.942, 1.7884, 7.1536], [7.1536, 3.5768, 0.0], [7.1536, 5.3652, 1.7884], [8.942, 3.5768, 1.7884], [8.942, 5.3652, 0.0], [7.1536, 3.5768, 3.5768], [7.1536, 5.3652, 5.3652], [8.942, 3.5768, 5.3652], [8.942, 5.3652, 3.5768], [7.1536, 3.5768, 7.1536], [7.1536, 5.3652, 8.942], [8.942, 3.5768, 8.942], [8.942, 5.3652, 7.1536], [7.1536, 7.1536, 0.0], [7.1536, 8.942, 1.7884], [8.942, 7.1536, 1.7884], [8.942, 8.942, 0.0], [7.1536, 7.1536, 3.5768], [7.1536, 8.942, 5.3652], [8.942, 7.1536, 5.3652], [8.942, 8.942, 3.5768], [7.1536, 7.1536, 7.1536], [7.1536, 8.942, 8.942], [8.942, 7.1536, 8.942], [8.942, 8.942, 7.1536]]}, "relaxed_by_dft_angstrom": {"symbols": ["Cu", "Cu", "Cu", "Cu", "Cu", "Cu", "Cu", "Cu", "Cu", "Cu", "Cu", "Cu", "Cu", "Cu", "Cu", "Cu", "Cu", "Cu", "Cu", "Cu", "Cu", "Cu", "Cu", "Cu", "Cu", "Cu", "Cu", "Cu", "Cu", "Cu", "Cu", "Cu", "Cu", "Cu", "Cu", "Cu", "Cu", "Cu", "Cu", "Cu", "Cu", "Cu", "Cu", "Cu", "Cu", "Cu", "Cu", "Cu", "Cu", "Cu", "Cu", "Cu", "Cu", "Cu", "Cu", "Cu", "Cu", "Cu", "Cu", "Cu", "Cu", "Cu", "Cu", "Cu", "Cu", "Cu", "Cu", "Cu", "Cu", "Cu", "Cu", "Cu", "Cu", "Cu", "Cu", "Cu", "Cu", "Cu", "Cu", "Cu", "Cu", "Cu", "Cu", "Cu", "Cu", "Cu", "Cu", "Cu", "Cu", "Cu", "Cu", "Cu", "Cu", "Cu", "Cu", "Cu", "Cu", "Cu", "Cu", "Cu", "Cu", "Cu", "Cu", "Cu", "Cu", "Cu", "Cu", "Cu"], "cell": [[10.7304, 0.0, 0.0], [0.0, 10.7304, 0.0], [0.0, 0.0, 10.7304]], "positions": [[-0.0, -0.0, -0.0], [-0.0, 1.7884, 1.7884], [1.7884, -0.0, 1.7884], [1.7884, 1.7884, -0.0], [-0.0, -0.0, 3.5768], [-0.0, 1.7884, 5.3652], [1.7884, -0.0, 5.3652], [1.7884, 1.7884, 3.5768], [-0.0, -0.0, 7.1536], [-0.0, 1.7884, 8.942], [1.7884, -0.0, 8.942], [1.7884, 1.7884, 7.1536], [-0.0, 3.5768, -0.0], [-0.0, 5.3652, 1.7884], [1.7884, 3.5768, 1.7884], [1.7884, 5.3652, -0.0], [-0.0, 3.5768, 3.5768], [-0.0, 5.3652, 5.3652], [1.7884, 3.5768, 5.3652], [1.7884, 5.3652, 3.5768], [-0.0, 3.5768, 7.1536], [-0.0, 5.3652, 8.942], [1.7884, 3.5768, 8.942], [1.7884, 5.3652, 7.1536], [-0.0, 7.1536, -0.0], [-0.0, 8.942, 1.7884], [1.7884, 7.1536, 1.7884], [1.7884, 8.942, -0.0], [-0.0, 7.1536, 3.5768], [-0.0, 8.942, 5.3652], [1.7884, 7.1536, 5.3652], [1.7884, 8.942, 3.5768], [-0.0, 7.1536, 7.1536], [-0.0, 8.942, 8.942], [1.7884, 7.1536, 8.942], [1.7884, 8.942, 7.1536], [3.5768, -0.0, -0.0], [3.5768, 1.7884, 1.7884], [5.3652, -0.0, 1.7884], [5.3652, 1.7884, -0.0], [3.5768, -0.0, 3.5768], [3.5768, 1.7884, 5.3652], [5.3652, -0.0, 5.3652], [5.3652, 1.7884, 3.5768], [3.5768, -0.0, 7.1536], [3.5768, 1.7884, 8.942], [5.3652, -0.0, 8.942], [5.3652, 1.7884, 7.1536], [3.5768, 3.5768, -0.0], [3.5768, 5.3652, 1.7884], [5.3652, 3.5768, 1.7884], [5.3652, 5.3652, -0.0], [3.5768, 3.5768, 3.5768], [3.5768, 5.3652, 5.3652], [5.3652, 3.5768, 5.3652], [5.3652, 5.3652, 3.5768], [3.5768, 3.5768, 7.1536], [3.5768, 5.3652, 8.942], [5.3652, 3.5768, 8.942], [5.3652, 5.3652, 7.1536], [3.5768, 7.1536, -0.0], [3.5768, 8.942, 1.7884], [5.3652, 7.1536, 1.7884], [5.3652, 8.942, -0.0], [3.5768, 7.1536, 3.5768], [3.5768, 8.942, 5.3652], [5.3652, 7.1536, 5.3652], [5.3652, 8.942, 3.5768], [3.5768, 7.1536, 7.1536], [3.5768, 8.942, 8.942], [5.3652, 7.1536, 8.942], [5.3652, 8.942, 7.1536], [7.1536, -0.0, -0.0], [7.1536, 1.7884, 1.7884], [8.942, -0.0, 1.7884], [8.942, 1.7884, -0.0], [7.1536, -0.0, 3.5768], [7.1536, 1.7884, 5.3652], [8.942, -0.0, 5.3652], [8.942, 1.7884, 3.5768], [7.1536, -0.0, 7.1536], [7.1536, 1.7884, 8.942], [8.942, -0.0, 8.942], [8.942, 1.7884, 7.1536], [7.1536, 3.5768, -0.0], [7.1536, 5.3652, 1.7884], [8.942, 3.5768, 1.7884], [8.942, 5.3652, -0.0], [7.1536, 3.5768, 3.5768], [7.1536, 5.3652, 5.3652], [8.942, 3.5768, 5.3652], [8.942, 5.3652, 3.5768], [7.1536, 3.5768, 7.1536], [7.1536, 5.3652, 8.942], [8.942, 3.5768, 8.942], [8.942, 5.3652, 7.1536], [7.1536, 7.1536, -0.0], [7.1536, 8.942, 1.7884], [8.942, 7.1536, 1.7884], [8.942, 8.942, -0.0], [7.1536, 7.1536, 3.5768], [7.1536, 8.942, 5.3652], [8.942, 7.1536, 5.3652], [8.942, 8.942, 3.5768], [7.1536, 7.1536, 7.1536], [7.1536, 8.942, 8.942], [8.942, 7.1536, 8.942], [8.942, 8.942, 7.1536]]}}, {"cell": "grain with one Re", "site": "in place of one Cu, 12 neighbours at 2.56 Å and the next at 3.58", "energy_from_the_grain_eV": 0.0, "dft_version": "0.2.0", "k_mesh": [6, 6, 6], "energy_eV": -720420.9565635448, "stress_GPa": [[-0.6182, 0.0, -0.0], [0.0, -0.6182, -0.0], [-0.0, -0.0, -0.6182]], "total_site_moment_bohr_magnetons": 0.0, "start_made_by": "relaxation in the learned potential PET-OMat", "start_angstrom": {"symbols": ["Re", "Cu", "Cu", "Cu", "Cu", "Cu", "Cu", "Cu", "Cu", "Cu", "Cu", "Cu", "Cu", "Cu", "Cu", "Cu", "Cu", "Cu", "Cu", "Cu", "Cu", "Cu", "Cu", "Cu", "Cu", "Cu", "Cu", "Cu", "Cu", "Cu", "Cu", "Cu", "Cu", "Cu", "Cu", "Cu", "Cu", "Cu", "Cu", "Cu", "Cu", "Cu", "Cu", "Cu", "Cu", "Cu", "Cu", "Cu", "Cu", "Cu", "Cu", "Cu", "Cu", "Cu", "Cu", "Cu", "Cu", "Cu", "Cu", "Cu", "Cu", "Cu", "Cu", "Cu", "Cu", "Cu", "Cu", "Cu", "Cu", "Cu", "Cu", "Cu", "Cu", "Cu", "Cu", "Cu", "Cu", "Cu", "Cu", "Cu", "Cu", "Cu", "Cu", "Cu", "Cu", "Cu", "Cu", "Cu", "Cu", "Cu", "Cu", "Cu", "Cu", "Cu", "Cu", "Cu", "Cu", "Cu", "Cu", "Cu", "Cu", "Cu", "Cu", "Cu", "Cu", "Cu", "Cu", "Cu"], "cell": [[10.7304, 0.0, 0.0], [0.0, 10.7304, 0.0], [0.0, 0.0, 10.7304]], "positions": [[0.001141, 0.002503, 0.005775], [0.001141, 1.810221, 1.813493], [1.80886, 0.002503, 1.813493], [1.80886, 1.810221, 0.005775], [0.001141, 0.002503, 3.587338], [0.001141, 1.792723, 5.370975], [1.791361, 0.002503, 5.370975], [1.795066, 1.796428, 3.591203], [0.001141, 0.002503, 7.154612], [0.001141, 1.810221, 8.928457], [1.80886, 0.002503, 8.928457], [1.795066, 1.796428, 7.150747], [0.001141, 3.584066, 0.005775], [0.001141, 5.367703, 1.795995], [1.795066, 3.587931, 1.7997], [1.791361, 5.367703, 0.005775], [0.001141, 3.586106, 3.589378], [0.001141, 5.367703, 5.370975], [1.791661, 3.582869, 5.370975], [1.791661, 5.367703, 3.586141], [0.001141, 3.586106, 7.152572], [0.001141, 5.367703, 8.945955], [1.795066, 3.587931, 8.94225], [1.791661, 5.367703, 7.155809], [0.001141, 7.15134, 0.005775], [0.001141, 8.925185, 1.813493], [1.795066, 7.147475, 1.7997], [1.80886, 8.925185, 0.005775], [0.001141, 7.1493, 3.589378], [0.001141, 8.942683, 5.370975], [1.791661, 7.152537, 5.370975], [1.795066, 8.938978, 3.591203], [0.001141, 7.1493, 7.152572], [0.001141, 8.925185, 8.928457], [1.795066, 7.147475, 8.94225], [1.795066, 8.938978, 7.150747], [3.582705, 0.002503, 0.005775], [3.586569, 1.796428, 1.7997], [5.366341, 0.002503, 1.795995], [5.366341, 1.792723, 0.005775], [3.584744, 0.002503, 3.589378], [3.581508, 1.793022, 5.370975], [5.366341, 0.002503, 5.370975], [5.366341, 1.793022, 3.586141], [3.584744, 0.002503, 7.152572], [3.586569, 1.796428, 8.94225], [5.366341, 0.002503, 8.945955], [5.366341, 1.793022, 7.155809], [3.584744, 3.586106, 0.005775], [3.581508, 5.367703, 1.796294], [5.366341, 3.582869, 1.796294], [5.366341, 5.367703, 0.005775], [3.581397, 3.582759, 3.586031], [3.58013, 5.367703, 5.370975], [5.366341, 3.581491, 5.370975], [5.366341, 5.367703, 3.584763], [3.581397, 3.582759, 7.155919], [3.581508, 5.367703, 8.945656], [5.366341, 3.582869, 8.945656], [5.366341, 5.367703, 7.157187], [3.584744, 7.1493, 0.005775], [3.586569, 8.938978, 1.7997], [5.366341, 7.152537, 1.796294], [5.366341, 8.942683, 0.005775], [3.581397, 7.152647, 3.586031], [3.581508, 8.942384, 5.370975], [5.366341, 7.153915, 5.370975], [5.366341, 8.942384, 3.586141], [3.581397, 7.152647, 7.155919], [3.586569, 8.938978, 8.94225], [5.366341, 7.152537, 8.945656], [5.366341, 8.942384, 7.155809], [7.149978, 0.002503, 0.005775], [7.146114, 1.796428, 1.7997], [8.923823, 0.002503, 1.813493], [8.923823, 1.810221, 0.005775], [7.147939, 0.002503, 3.589378], [7.151175, 1.793022, 5.370975], [8.941321, 0.002503, 5.370975], [8.937617, 1.796428, 3.591203], [7.147939, 0.002503, 7.152572], [7.146114, 1.796428, 8.94225], [8.923823, 0.002503, 8.928457], [8.937617, 1.796428, 7.150747], [7.147939, 3.586106, 0.005775], [7.151175, 5.367703, 1.796294], [8.937617, 3.587931, 1.7997], [8.941321, 5.367703, 0.005775], [7.151286, 3.582759, 3.586031], [7.152553, 5.367703, 5.370975], [8.941022, 3.582869, 5.370975], [8.941022, 5.367703, 3.586141], [7.151286, 3.582759, 7.155919], [7.151175, 5.367703, 8.945656], [8.937617, 3.587931, 8.94225], [8.941022, 5.367703, 7.155809], [7.147939, 7.1493, 0.005775], [7.146114, 8.938978, 1.7997], [8.937617, 7.147475, 1.7997], [8.923823, 8.925185, 0.005775], [7.151286, 7.152647, 3.586031], [7.151175, 8.942384, 5.370975], [8.941022, 7.152537, 5.370975], [8.937617, 8.938978, 3.591203], [7.151286, 7.152647, 7.155919], [7.146114, 8.938978, 8.94225], [8.937617, 7.147475, 8.94225], [8.937617, 8.938978, 7.150747]]}, "relaxed_by_dft_angstrom": {"symbols": ["Re", "Cu", "Cu", "Cu", "Cu", "Cu", "Cu", "Cu", "Cu", "Cu", "Cu", "Cu", "Cu", "Cu", "Cu", "Cu", "Cu", "Cu", "Cu", "Cu", "Cu", "Cu", "Cu", "Cu", "Cu", "Cu", "Cu", "Cu", "Cu", "Cu", "Cu", "Cu", "Cu", "Cu", "Cu", "Cu", "Cu", "Cu", "Cu", "Cu", "Cu", "Cu", "Cu", "Cu", "Cu", "Cu", "Cu", "Cu", "Cu", "Cu", "Cu", "Cu", "Cu", "Cu", "Cu", "Cu", "Cu", "Cu", "Cu", "Cu", "Cu", "Cu", "Cu", "Cu", "Cu", "Cu", "Cu", "Cu", "Cu", "Cu", "Cu", "Cu", "Cu", "Cu", "Cu", "Cu", "Cu", "Cu", "Cu", "Cu", "Cu", "Cu", "Cu", "Cu", "Cu", "Cu", "Cu", "Cu", "Cu", "Cu", "Cu", "Cu", "Cu", "Cu", "Cu", "Cu", "Cu", "Cu", "Cu", "Cu", "Cu", "Cu", "Cu", "Cu", "Cu", "Cu", "Cu", "Cu"], "cell": [[10.7304, 0.0, 0.0], [0.0, 10.7304, 0.0], [0.0, 0.0, 10.7304]], "positions": [[0.001141, 0.002503, 0.005775], [0.001141, 1.810221, 1.813493], [1.808859, 0.002503, 1.813493], [1.808859, 1.810221, 0.005775], [0.001141, 0.002503, 3.587338], [0.001141, 1.792723, 5.370975], [1.791361, 0.002503, 5.370975], [1.795066, 1.796428, 3.591203], [0.001141, 0.002503, 7.154612], [0.001141, 1.810221, 8.928457], [1.808859, 0.002503, 8.928457], [1.795066, 1.796428, 7.150747], [0.001141, 3.584066, 0.005775], [0.001141, 5.367703, 1.795995], [1.795066, 3.587931, 1.7997], [1.791361, 5.367703, 0.005775], [0.001141, 3.586106, 3.589378], [0.001141, 5.367703, 5.370975], [1.79166, 3.582869, 5.370975], [1.79166, 5.367703, 3.586141], [0.001141, 3.586106, 7.152572], [0.001141, 5.367703, 8.945955], [1.795066, 3.587931, 8.94225], [1.79166, 5.367703, 7.155809], [0.001141, 7.15134, 0.005775], [0.001141, 8.925185, 1.813493], [1.795066, 7.147475, 1.7997], [1.808859, 8.925185, 0.005775], [0.001141, 7.1493, 3.589378], [0.001141, 8.942683, 5.370975], [1.79166, 7.152537, 5.370975], [1.795066, 8.938978, 3.591203], [0.001141, 7.1493, 7.152572], [0.001141, 8.925185, 8.928457], [1.795066, 7.147475, 8.94225], [1.795066, 8.938978, 7.150747], [3.582704, 0.002503, 0.005775], [3.586569, 1.796428, 1.7997], [5.366341, 0.002503, 1.795995], [5.366341, 1.792723, 0.005775], [3.584744, 0.002503, 3.589378], [3.581507, 1.793022, 5.370975], [5.366341, 0.002503, 5.370975], [5.366341, 1.793022, 3.586141], [3.584744, 0.002503, 7.152572], [3.586569, 1.796428, 8.94225], [5.366341, 0.002503, 8.945955], [5.366341, 1.793022, 7.155809], [3.584744, 3.586106, 0.005775], [3.581507, 5.367703, 1.796294], [5.366341, 3.582869, 1.796294], [5.366341, 5.367703, 0.005775], [3.581397, 3.582759, 3.586031], [3.580129, 5.367703, 5.370975], [5.366341, 3.581491, 5.370975], [5.366341, 5.367703, 3.584763], [3.581397, 3.582759, 7.155919], [3.581507, 5.367703, 8.945656], [5.366341, 3.582869, 8.945656], [5.366341, 5.367703, 7.157187], [3.584744, 7.1493, 0.005775], [3.586569, 8.938978, 1.7997], [5.366341, 7.152537, 1.796294], [5.366341, 8.942683, 0.005775], [3.581397, 7.152647, 3.586031], [3.581507, 8.942384, 5.370975], [5.366341, 7.153915, 5.370975], [5.366341, 8.942384, 3.586141], [3.581397, 7.152647, 7.155919], [3.586569, 8.938978, 8.94225], [5.366341, 7.152537, 8.945656], [5.366341, 8.942384, 7.155809], [7.149978, 0.002503, 0.005775], [7.146113, 1.796428, 1.7997], [8.923823, 0.002503, 1.813493], [8.923823, 1.810221, 0.005775], [7.147938, 0.002503, 3.589378], [7.151175, 1.793022, 5.370975], [8.941321, 0.002503, 5.370975], [8.937616, 1.796428, 3.591203], [7.147938, 0.002503, 7.152572], [7.146113, 1.796428, 8.94225], [8.923823, 0.002503, 8.928457], [8.937616, 1.796428, 7.150747], [7.147938, 3.586106, 0.005775], [7.151175, 5.367703, 1.796294], [8.937616, 3.587931, 1.7997], [8.941321, 5.367703, 0.005775], [7.151285, 3.582759, 3.586031], [7.152553, 5.367703, 5.370975], [8.941022, 3.582869, 5.370975], [8.941022, 5.367703, 3.586141], [7.151285, 3.582759, 7.155919], [7.151175, 5.367703, 8.945656], [8.937616, 3.587931, 8.94225], [8.941022, 5.367703, 7.155809], [7.147938, 7.1493, 0.005775], [7.146113, 8.938978, 1.7997], [8.937616, 7.147475, 1.7997], [8.923823, 8.925185, 0.005775], [7.151285, 7.152647, 3.586031], [7.151175, 8.942384, 5.370975], [8.941022, 7.152537, 5.370975], [8.937616, 8.938978, 3.591203], [7.151285, 7.152647, 7.155919], [7.146113, 8.938978, 8.94225], [8.937616, 7.147475, 8.94225], [8.937616, 8.938978, 7.150747]]}}, {"cell": "close-packed stack, pure, with no fault", "dft_version": "0.2.0", "k_mesh": [17, 17, 6], "energy_eV": -159149.63501118048, "stress_GPa": [[0.0188, -0.0, 0.0], [-0.0, 0.0188, -0.0], [0.0, -0.0, -0.026]], "total_site_moment_bohr_magnetons": 0.0, "start_made_by": "the ideal lattice", "start_angstrom": {"symbols": ["Cu", "Cu", "Cu", "Cu", "Cu", "Cu", "Cu", "Cu", "Cu", "Cu", "Cu", "Cu", "Cu", "Cu", "Cu", "Cu", "Cu", "Cu", "Cu", "Cu", "Cu", "Cu", "Cu", "Cu"], "cell": [[5.058642, -0.0, 0.0], [2.529321, 4.380912, 0.0], [0.0, -0.0, 12.391091]], "positions": [[0.0, 0.0, 0.0], [1.26466, 2.190456, 0.0], [2.529321, -0.0, 0.0], [3.793981, 2.190456, 0.0], [1.26466, 0.730152, 2.065182], [2.529321, 2.920608, 2.065182], [3.793981, 0.730152, 2.065182], [5.058642, 2.920608, 2.065182], [2.529321, 1.460304, 4.130364], [3.793981, 3.65076, 4.130364], [5.058642, 1.460304, 4.130364], [6.323302, 3.65076, 4.130364], [3.793981, 2.190456, 6.195546], [2.529321, -0.0, 6.195546], [1.26466, 2.190456, 6.195546], [0.0, -0.0, 6.195546], [5.058642, 2.920608, 8.260728], [3.793981, 0.730152, 8.260728], [2.529321, 2.920608, 8.260728], [1.26466, 0.730152, 8.260728], [6.323302, 3.65076, 10.32591], [5.058642, 1.460304, 10.32591], [3.793981, 3.65076, 10.32591], [2.529321, 1.460304, 10.32591]]}, "relaxed_by_dft_angstrom": {"symbols": ["Cu", "Cu", "Cu", "Cu", "Cu", "Cu", "Cu", "Cu", "Cu", "Cu", "Cu", "Cu", "Cu", "Cu", "Cu", "Cu", "Cu", "Cu", "Cu", "Cu", "Cu", "Cu", "Cu", "Cu"], "cell": [[5.058642, 0.0, 0.0], [2.529321, 4.380912, 0.0], [0.0, 0.0, 12.391091]], "positions": [[-0.0, -0.0, 0.0], [1.26466, 2.190456, 0.0], [2.529321, -0.0, 0.0], [3.793981, 2.190456, 0.0], [1.26466, 0.730152, 2.065182], [2.529321, 2.920608, 2.065182], [3.793981, 0.730152, 2.065182], [5.058642, 2.920608, 2.065182], [2.529321, 1.460304, 4.130364], [3.793981, 3.65076, 4.130364], [5.058642, 1.460304, 4.130364], [6.323302, 3.65076, 4.130364], [3.793981, 2.190456, 6.195546], [2.529321, -0.0, 6.195546], [1.26466, 2.190456, 6.195546], [-0.0, -0.0, 6.195546], [5.058642, 2.920608, 8.260728], [3.793981, 0.730152, 8.260728], [2.529321, 2.920608, 8.260728], [1.26466, 0.730152, 8.260728], [6.323302, 3.65076, 10.32591], [5.058642, 1.460304, 10.32591], [3.793981, 3.65076, 10.32591], [2.529321, 1.460304, 10.32591]]}}, {"cell": "close-packed stack, pure, with a fault", "dft_version": "0.2.0", "k_mesh": [17, 17, 6], "energy_eV": -159149.56436518327, "stress_GPa": [[0.0863, -0.001, 0.0045], [-0.001, 0.0851, -0.0026], [0.0045, -0.0026, -0.3107]], "total_site_moment_bohr_magnetons": 0.0, "start_made_by": "the ideal lattice", "start_angstrom": {"symbols": ["Cu", "Cu", "Cu", "Cu", "Cu", "Cu", "Cu", "Cu", "Cu", "Cu", "Cu", "Cu", "Cu", "Cu", "Cu", "Cu", "Cu", "Cu", "Cu", "Cu", "Cu", "Cu", "Cu", "Cu"], "cell": [[5.058642, -0.0, 0.0], [2.529321, 4.380912, 0.0], [-1.26466, 0.730152, 12.391091]], "positions": [[0.0, 0.0, 0.0], [1.26466, 2.190456, 0.0], [2.529321, -0.0, 0.0], [3.793981, 2.190456, 0.0], [1.26466, 0.730152, 2.065182], [2.529321, 2.920608, 2.065182], [3.793981, 0.730152, 2.065182], [5.058642, 2.920608, 2.065182], [2.529321, 1.460304, 4.130364], [3.793981, 3.65076, 4.130364], [5.058642, 1.460304, 4.130364], [6.323302, 3.65076, 4.130364], [3.793981, 2.190456, 6.195546], [5.058642, 4.380912, 6.195546], [1.26466, 2.190456, 6.195546], [2.529321, 4.380912, 6.195546], [5.058642, 2.920608, 8.260728], [3.793981, 0.730152, 8.260728], [2.529321, 2.920608, 8.260728], [1.26466, 0.730152, 8.260728], [1.26466, 3.65076, 10.32591], [0.0, 1.460304, 10.32591], [3.793981, 3.65076, 10.32591], [2.529321, 1.460304, 10.32591]]}, "relaxed_by_dft_angstrom": {"symbols": ["Cu", "Cu", "Cu", "Cu", "Cu", "Cu", "Cu", "Cu", "Cu", "Cu", "Cu", "Cu", "Cu", "Cu", "Cu", "Cu", "Cu", "Cu", "Cu", "Cu", "Cu", "Cu", "Cu", "Cu"], "cell": [[5.058642, 0.0, 0.0], [2.529321, 4.380912, 0.0], [-1.26466, 0.730152, 12.391091]], "positions": [[2.9e-05, -1.7e-05, 0.003569], [1.264689, 2.190439, 0.003569], [2.52935, -1.7e-05, 0.003569], [3.79401, 2.190439, 0.003569], [1.264682, 0.730139, 2.069665], [2.529342, 2.920595, 2.069665], [3.794003, 0.730139, 2.069665], [5.058663, 2.920595, 2.069665], [2.52933, 1.460299, 4.131481], [3.793991, 3.650755, 4.131481], [5.058651, 1.460299, 4.131481], [6.323312, 3.650755, 4.131481], [3.793972, 2.190461, 6.194429], [5.058632, 4.380917, 6.194429], [1.264651, 2.190461, 6.194429], [2.529311, 4.380917, 6.194429], [5.05862, 2.920621, 8.256245], [3.79396, 0.730165, 8.256245], [2.529299, 2.920621, 8.256245], [1.264639, 0.730165, 8.256245], [1.264631, 3.650777, 10.322341], [-2.9e-05, 1.460321, 10.322341], [3.793952, 3.650777, 10.322341], [2.529292, 1.460321, 10.322341]]}}, {"cell": "close-packed stack, one Re, with no fault", "dft_version": "0.2.0", "k_mesh": [17, 17, 6], "energy_eV": -163397.01385395203, "stress_GPa": [[-0.3612, 0.0, -0.0], [0.0, -0.3612, 0.0], [-0.0, 0.0, 0.044]], "total_site_moment_bohr_magnetons": -0.0, "start_made_by": "the ideal lattice", "start_angstrom": {"symbols": ["Re", "Cu", "Cu", "Cu", "Cu", "Cu", "Cu", "Cu", "Cu", "Cu", "Cu", "Cu", "Cu", "Cu", "Cu", "Cu", "Cu", "Cu", "Cu", "Cu", "Cu", "Cu", "Cu", "Cu"], "cell": [[5.085512, 0.0, 0.0], [2.542756, 4.404183, 0.0], [0.0, 0.0, 12.456909]], "positions": [[0.0, 0.0, 0.0], [1.271378, 2.202091, 0.0], [2.542756, 0.0, 0.0], [3.814134, 2.202091, 0.0], [1.271378, 0.73403, 2.076152], [2.542756, 2.936122, 2.076152], [3.814134, 0.73403, 2.076152], [5.085512, 2.936122, 2.076152], [2.542756, 1.468061, 4.152303], [3.814134, 3.670152, 4.152303], [5.085512, 1.468061, 4.152303], [6.35689, 3.670152, 4.152303], [3.814134, 2.202091, 6.228455], [2.542756, 0.0, 6.228455], [1.271378, 2.202091, 6.228455], [0.0, 0.0, 6.228455], [5.085512, 2.936122, 8.304606], [3.814134, 0.73403, 8.304606], [2.542756, 2.936122, 8.304606], [1.271378, 0.73403, 8.304606], [6.35689, 3.670152, 10.380758], [5.085512, 1.468061, 10.380758], [3.814134, 3.670152, 10.380758], [2.542756, 1.468061, 10.380758]]}, "relaxed_by_dft_angstrom": {"symbols": ["Re", "Cu", "Cu", "Cu", "Cu", "Cu", "Cu", "Cu", "Cu", "Cu", "Cu", "Cu", "Cu", "Cu", "Cu", "Cu", "Cu", "Cu", "Cu", "Cu", "Cu", "Cu", "Cu", "Cu"], "cell": [[5.085512, 0.0, 0.0], [2.542756, 4.404183, 0.0], [0.0, 0.0, 12.456909]], "positions": [[0.0, -0.0, 0.0], [1.271378, 2.202091, 0.0], [2.542756, -0.0, 0.0], [3.814134, 2.202091, 0.0], [1.277133, 0.737353, 2.111194], [2.542756, 2.929476, 2.111194], [3.808379, 0.737353, 2.111194], [5.085512, 2.936122, 2.081488], [2.542756, 1.468061, 4.179591], [3.818073, 3.667878, 4.164468], [5.085512, 1.472609, 4.164468], [6.352951, 3.667878, 4.164468], [3.814134, 2.202091, 6.228455], [2.542756, -0.0, 6.228455], [1.271378, 2.202091, 6.228455], [0.0, -0.0, 6.228455], [5.085512, 2.936122, 8.277318], [3.810195, 0.736304, 8.292441], [2.542756, 2.931574, 8.292441], [1.275317, 0.736304, 8.292441], [6.351135, 3.666829, 10.345716], [5.085512, 1.474707, 10.345716], [3.819889, 3.666829, 10.345716], [2.542756, 1.468061, 10.375422]]}}, {"cell": "close-packed stack, one Re in layer 1 from a fault", "dft_version": "0.2.0", "k_mesh": [17, 17, 6], "energy_eV": -163396.97509144316, "stress_GPa": [[-0.5049, 0.0185, -0.249], [0.0185, -0.4836, 0.1437], [-0.249, 0.1437, 0.3304]], "total_site_moment_bohr_magnetons": 0.0, "start_made_by": "the ideal lattice", "start_angstrom": {"symbols": ["Re", "Cu", "Cu", "Cu", "Cu", "Cu", "Cu", "Cu", "Cu", "Cu", "Cu", "Cu", "Cu", "Cu", "Cu", "Cu", "Cu", "Cu", "Cu", "Cu", "Cu", "Cu", "Cu", "Cu"], "cell": [[5.085512, 0.0, 0.0], [2.542756, 4.404183, 0.0], [-1.271378, 0.73403, 12.456909]], "positions": [[0.0, 0.0, 0.0], [1.271378, 2.202091, 0.0], [2.542756, 0.0, 0.0], [3.814134, 2.202091, 0.0], [1.271378, 0.73403, 2.076152], [2.542756, 2.936122, 2.076152], [3.814134, 0.73403, 2.076152], [5.085512, 2.936122, 2.076152], [2.542756, 1.468061, 4.152303], [3.814134, 3.670152, 4.152303], [5.085512, 1.468061, 4.152303], [6.35689, 3.670152, 4.152303], [3.814134, 2.202091, 6.228455], [5.085512, 4.404183, 6.228455], [1.271378, 2.202091, 6.228455], [2.542756, 4.404183, 6.228455], [5.085512, 2.936122, 8.304606], [3.814134, 0.73403, 8.304606], [2.542756, 2.936122, 8.304606], [1.271378, 0.73403, 8.304606], [1.271378, 3.670152, 10.380758], [-0.0, 1.468061, 10.380758], [3.814134, 3.670152, 10.380758], [2.542756, 1.468061, 10.380758]]}, "relaxed_by_dft_angstrom": {"symbols": ["Re", "Cu", "Cu", "Cu", "Cu", "Cu", "Cu", "Cu", "Cu", "Cu", "Cu", "Cu", "Cu", "Cu", "Cu", "Cu", "Cu", "Cu", "Cu", "Cu", "Cu", "Cu", "Cu", "Cu"], "cell": [[5.085512, 0.0, 0.0], [2.542756, 4.404183, 0.0], [-1.271378, 0.73403, 12.456909]], "positions": [[0.000666, -0.000385, 0.000747], [1.296705, 2.187469, 0.006332], [2.543065, 0.029943, 0.001967], [3.788358, 2.186852, 0.001967], [1.271033, 0.740165, 2.11623], [2.537271, 2.933354, 2.11623], [3.802193, 0.740924, 2.115874], [5.079788, 2.939427, 2.063472], [2.53791, 1.470859, 4.184586], [3.81637, 3.668861, 4.166819], [5.082382, 1.476558, 4.158764], [6.347966, 3.668614, 4.158764], [3.817453, 2.200384, 6.230511], [5.088651, 4.402162, 6.230511], [1.266992, 2.204623, 6.225498], [2.539989, 4.40578, 6.221729], [5.08629, 2.935672, 8.291019], [3.818251, 0.731653, 8.291722], [2.545305, 2.934433, 8.281792], [1.274115, 0.732668, 8.281792], [1.279045, 3.65987, 10.344416], [0.012738, 1.466562, 10.344416], [3.819878, 3.666836, 10.390683], [2.544755, 1.466906, 10.343253]]}}, {"cell": "close-packed stack, one Re in layer 2 from a fault", "dft_version": "0.2.0", "k_mesh": [17, 17, 6], "energy_eV": -163396.9225503865, "stress_GPa": [[-0.4567, -0.0253, -0.2441], [-0.0253, -0.4859, 0.1409], [-0.2441, 0.1409, 0.1878]], "total_site_moment_bohr_magnetons": 0.0, "start_made_by": "the ideal lattice", "start_angstrom": {"symbols": ["Cu", "Cu", "Cu", "Cu", "Re", "Cu", "Cu", "Cu", "Cu", "Cu", "Cu", "Cu", "Cu", "Cu", "Cu", "Cu", "Cu", "Cu", "Cu", "Cu", "Cu", "Cu", "Cu", "Cu"], "cell": [[5.085512, 0.0, 0.0], [2.542756, 4.404183, 0.0], [-1.271378, 0.73403, 12.456909]], "positions": [[0.0, 0.0, 0.0], [1.271378, 2.202091, 0.0], [2.542756, 0.0, 0.0], [3.814134, 2.202091, 0.0], [1.271378, 0.73403, 2.076152], [2.542756, 2.936122, 2.076152], [3.814134, 0.73403, 2.076152], [5.085512, 2.936122, 2.076152], [2.542756, 1.468061, 4.152303], [3.814134, 3.670152, 4.152303], [5.085512, 1.468061, 4.152303], [6.35689, 3.670152, 4.152303], [3.814134, 2.202091, 6.228455], [5.085512, 4.404183, 6.228455], [1.271378, 2.202091, 6.228455], [2.542756, 4.404183, 6.228455], [5.085512, 2.936122, 8.304606], [3.814134, 0.73403, 8.304606], [2.542756, 2.936122, 8.304606], [1.271378, 0.73403, 8.304606], [1.271378, 3.670152, 10.380758], [-0.0, 1.468061, 10.380758], [3.814134, 3.670152, 10.380758], [2.542756, 1.468061, 10.380758]]}, "relaxed_by_dft_angstrom": {"symbols": ["Cu", "Cu", "Cu", "Cu", "Re", "Cu", "Cu", "Cu", "Cu", "Cu", "Cu", "Cu", "Cu", "Cu", "Cu", "Cu", "Cu", "Cu", "Cu", "Cu", "Cu", "Cu", "Cu", "Cu"], "cell": [[5.085512, 0.0, 0.0], [2.542756, 4.404183, 0.0], [-1.271378, 0.73403, 12.456909]], "positions": [[-0.004978, -0.001649, -0.029038], [1.270317, 2.207227, -0.029038], [2.549723, -0.004023, -0.031094], [3.814959, 2.201615, -0.005241], [1.271113, 0.734184, 2.080355], [2.541851, 2.936644, 2.079889], [3.813564, 0.734365, 2.080233], [5.084937, 2.936448, 2.080233], [2.546593, 1.47173, 4.189165], [3.812875, 3.664994, 4.189165], [5.076078, 1.473508, 4.190591], [6.353497, 3.672111, 4.156914], [3.811117, 2.203833, 6.256785], [5.089216, 4.402044, 6.248722], [1.272272, 2.207779, 6.234565], [2.538277, 4.400564, 6.234565], [5.089391, 2.93127, 8.298823], [3.820275, 0.733097, 8.298823], [2.540585, 2.937375, 8.305413], [1.268102, 0.735922, 8.294048], [1.273186, 3.669108, 10.362369], [0.002997, 1.46633, 10.368349], [3.815667, 3.667807, 10.35725], [2.545554, 1.467905, 10.35725]]}}, {"cell": "close-packed stack, one Re in layer 3 from a fault", "dft_version": "0.2.0", "k_mesh": [17, 17, 6], "energy_eV": -163396.93818441048, "stress_GPa": [[-0.4548, -0.0339, -0.2467], [-0.0339, -0.494, 0.1424], [-0.2467, 0.1424, 0.2157]], "total_site_moment_bohr_magnetons": 0.0, "start_made_by": "the ideal lattice", "start_angstrom": {"symbols": ["Cu", "Cu", "Cu", "Cu", "Cu", "Cu", "Cu", "Cu", "Re", "Cu", "Cu", "Cu", "Cu", "Cu", "Cu", "Cu", "Cu", "Cu", "Cu", "Cu", "Cu", "Cu", "Cu", "Cu"], "cell": [[5.085512, 0.0, 0.0], [2.542756, 4.404183, 0.0], [-1.271378, 0.73403, 12.456909]], "positions": [[0.0, 0.0, 0.0], [1.271378, 2.202091, 0.0], [2.542756, 0.0, 0.0], [3.814134, 2.202091, 0.0], [1.271378, 0.73403, 2.076152], [2.542756, 2.936122, 2.076152], [3.814134, 0.73403, 2.076152], [5.085512, 2.936122, 2.076152], [2.542756, 1.468061, 4.152303], [3.814134, 3.670152, 4.152303], [5.085512, 1.468061, 4.152303], [6.35689, 3.670152, 4.152303], [3.814134, 2.202091, 6.228455], [5.085512, 4.404183, 6.228455], [1.271378, 2.202091, 6.228455], [2.542756, 4.404183, 6.228455], [5.085512, 2.936122, 8.304606], [3.814134, 0.73403, 8.304606], [2.542756, 2.936122, 8.304606], [1.271378, 0.73403, 8.304606], [1.271378, 3.670152, 10.380758], [-0.0, 1.468061, 10.380758], [3.814134, 3.670152, 10.380758], [2.542756, 1.468061, 10.380758]]}, "relaxed_by_dft_angstrom": {"symbols": ["Cu", "Cu", "Cu", "Cu", "Cu", "Cu", "Cu", "Cu", "Re", "Cu", "Cu", "Cu", "Cu", "Cu", "Cu", "Cu", "Cu", "Cu", "Cu", "Cu", "Cu", "Cu", "Cu", "Cu"], "cell": [[5.085512, 0.0, 0.0], [2.542756, 4.404183, 0.0], [-1.271378, 0.73403, 12.456909]], "positions": [[0.001176, -0.000679, -0.024494], [1.267533, 2.204311, -0.01469], [2.542167, -0.004165, -0.005111], [3.817446, 2.204684, -0.005111], [1.26665, 0.731408, 2.046413], [2.542663, 2.941528, 2.046413], [3.8212, 0.729951, 2.044047], [5.087325, 2.935075, 2.076591], [2.542568, 1.468169, 4.153793], [3.813755, 3.670371, 4.153447], [5.085173, 1.468278, 4.152875], [6.356533, 3.670338, 4.152875], [3.818231, 2.205138, 6.262411], [5.084922, 4.399111, 6.262411], [1.262748, 2.207074, 6.263012], [2.539687, 4.405955, 6.230972], [5.083591, 2.937231, 8.328168], [3.8185, 0.731509, 8.322535], [2.543763, 2.941017, 8.306822], [1.267642, 0.730711, 8.306822], [1.27557, 3.664134, 10.37768], [0.007308, 1.467439, 10.37768], [3.812297, 3.671213, 10.378242], [2.538722, 1.47039, 10.375292]]}}], "run_times": ["r²SCAN equation of state in the DFT code (1 atoms): 16 s on 16 vCPUs (Intel Xeon).", "vibrations with the learned potential PET-OMat (108 atoms): 66 s on 16 vCPUs (Intel Xeon).", "search for sites, and vibrations, with the learned potential PET-OMat (108 atoms): 119 s on 16 vCPUs (AMD EPYC).", "r²SCAN relaxation, 3 runs (24 to 108 atoms): 39 to 669 s each on 16 vCPUs (AMD EPYC).", "r²SCAN relaxation, 5 runs (24 atoms): 69 to 2,130 s each on 60 vCPUs (AMD EPYC).", "search for states of lower symmetry with the learned potential PET-OMat (24 atoms): 16 s on 16 vCPUs (Intel Xeon)."]}